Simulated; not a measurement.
{"formula": "YCu4Au", "space_group": "F-43m", "property": "relaxed structure and formation energy", "method": {"name": "r²SCAN", "program": "dft", "known_error": "On alloys and other crystals with few anions or none in our tests, it missed measured formation enthalpies by 0.05 eV per atom and volumes by 1.5% on average. Its competing phases and elements may have used one too. Put on one zero, their energies agreed within 0.13 meV per atom in nine of ten, but about one magnetic run in fifty ended in another state."}, "notes": ["A learned potential took the relaxation's first steps, and DFT finished it. No distortion of lower symmetry was looked for, except any that an order of spins or orbitals brings, so the crystal may be unstable against one.", "The values with spin–orbit coupling rest on a further run, with no atom moved. All the others leave it out.", "The hull is built from a list of measured and predicted phases of these elements, in the same method. Most of those were relaxed by a learned potential and then loosely by DFT, which in a few left the potential's cell as it was.", "In our tests the cohesive energies of 22 transition metals missed by 0.4 eV per atom on average, and a compound carries its elements' errors in proportion.", "The states at the Fermi level are averaged over about 0.1 eV.", "The formation energy is relative to hcp Y (ferromagnetic in r²SCAN, unlike the real metal; the moments lower it by about 40 meV per atom), fcc Cu and fcc Au.", "Our list of phases has no other structure of this formula, so none was compared."], "values": {"formation_energy_eV_per_atom": -0.343, "energy_above_hull_meV_per_atom": 0, "cohesive_energy_eV_per_atom": 4.2, "band_gap_eV": 0.0, "states_at_fermi_level_per_eV_per_atom": 0.55, "unenhanced_sommerfeld_coefficient_mJ_per_K2_per_mol_of_atoms": 1.3, "density_g_per_cm3": 10.16, "volume_Å3_per_atom": 14.71, "magnetic_order": "none", "formation_energy_with_spin_orbit_eV_per_atom": -0.353, "band_gap_with_spin_orbit_eV": 0.0, "states_at_fermi_level_with_spin_orbit_per_eV_per_atom": 0.49, "dimensions_of_bonding": 3, "is_polar": false, "nearest_neighbours_Å": {"Cu–Cu": 2.48, "Cu–Au": 2.93, "Y–Cu": 2.93}, "neighbours": {"Y": "12 Cu at 2.93 Å and 4 Au at 3.06 Å", "Cu": "6 Cu (3 at 2.48 and 3 at 2.52 Å), 3 Au at 2.93 Å and 3 Y at 2.93 Å [icosahedron]", "Au": "12 Cu at 2.93 Å and 4 Y at 3.06 Å"}, "lowest_mixture_of_other_formulas": [{"formula": "YCu5", "space_group": "P6/mmm", "share_of_atoms": 0.5, "formation_energy_eV_per_atom": -0.194, "structure_is_from": "the Materials Project"}, {"formula": "YAu2", "space_group": "I4/mmm", "share_of_atoms": 0.25, "formation_energy_eV_per_atom": -0.919, "structure_is_from": "the Materials Project"}, {"formula": "Cu", "share_of_atoms": 0.25}], "energy_above_that_mixture_meV_per_atom": -17}, "structure": {"cell": {"a": 7.068}, "sites": [["Y", "4a", 0, 0, 0], ["Cu", "16e", 0.624, 0.624, 0.624], ["Au", "4c", 0.25, 0.25, 0.25]], "relaxed_in": "r²SCAN", "before_relaxation": {"source": "a calculated one from the Open Quantum Materials Database", "space_group": "F-43m", "cell": {"a": 7.132}, "sites": [["Y", "4a", 0, 0, 0], ["Cu", "16e", 0.6238, 0.6238, 0.6238], ["Au", "4c", 0.25, 0.25, 0.25]]}}, "notes_on_the_results": {"notes": ["The relaxed crystal is itself among the listed phases, one built by analogy with a form of TbCu₄Au.", "No lower state came from starting with parallel spins."]}, "run_times": {"relaxation_and_ground_state": ["The learned potential PET-MAD, first guess at the structure, which DFT may not use (6 atoms): 17 s on 4 vCPUs (Intel Xeon).", "r²SCAN single point, 5 runs (6 atoms): from 7 s (7×7×7 k-mesh, light settings) to 12 s (1,024 k-points) on 4 vCPUs (AMD EPYC), summing to 45 s.", "r²SCAN relaxation (6 atoms, 432 k-points, 4 steps): 11 s on 4 vCPUs (AMD EPYC).", "r²SCAN single point with band energies (6 atoms, 8×8×8 k-mesh, bands at 96 k-points): 16 s on 4 vCPUs (AMD EPYC).", "r²SCAN single point with density of states (6 atoms, 6×6×6 k-mesh, 12×12×12 k-mesh for the density of states): 11 s on 4 vCPUs (AMD EPYC).", "r²SCAN+SOC single point with density of states (6 atoms, 6×6×6 k-mesh, 12×12×12 k-mesh for the density of states): 17 s on 16 vCPUs (AMD EPYC).", "Together these used 11 vCPU-minutes."]}}